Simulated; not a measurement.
{"film": "amorphous In₂O₃", "defect": "an oxygen vacancy", "method": "Plane-wave PAW DFT in VASP 6.6.1, with the potentials In_d, Ga_d_GW, Zn, O and H, at 450 eV, in a periodic amorphous cell of about 72 metal atoms, made self-consistent at the one k-point (¼, ¼, ¼). Each run begins with a rough one in PBEsol, which in a charged cell gives a BRMIX warning, as it starts from neutral atoms. Every run is a single point at a structure that r²SCAN relaxed in our DFT code, in a cell that a learned potential had quenched. A defect's structure is a minimum from a search about one site. It needn't be the lowest there, nor its charge the stable one. The cell has one defect for about 100 O, and a uniform background cancels any charge. Its O are matched to the perfect film's by the least movement, which also names any vacant site, and a distance from the defect is from the nearest of that site and its H. r²SCAN and LAK are meta-GGAs, and HSE06 is a screened hybrid. A shift is a core electron's binding energy, as XPS sees it, less its element's mean in the perfect cell. An initial-state shift has no hole, and is that of the depth of r²SCAN's 1s level, for the metals too. A shift with the hole comes from the cost in total energy of taking an electron from one atom's O 1s, In 3d, Ga 2p or Zn 2p shell and out of the cell, while the valence electrons relax, without spin, and the atoms and the other core electrons are held. That cost less the 1s level's depth is set against its mean over eight O, or two atoms of that metal, drawn at random from the perfect cell, and the difference is added to the initial-state shift. A defect's cell is aligned with the perfect one on the levels of the half of the atoms that lie furthest from the defect. The atoms described are any hydroxyl's O, the nearest metal to any H on metal and, where electrons are trapped, the nearby metal or pair of metals whose spheres gain most s electrons in r²SCAN. Beside an H, those must also match the metals that hold the electrons in our DFT code. If that leaves no O or no metal, the most changed one is added, which is that within 4 Å whose 1s level the defect moves most, up or down. In, Ga and Zn count as bonded to O within 2.65, 2.35 and 2.5 Å, and to H within 2.45, 2.2 and 2.25, and H to O within 1.3.", "film's_making": "The film is modelled by 7 cubic, periodic and stoichiometric cells of 180 atoms, with no surface and no hydrogen of their own. A learned potential cooled each from a melt, at 30 K/ps from 1,900 to 700 K, at no pressure. Most compositions were cooled more slowly, but those like this one then tend to crystallise. 5 more of this film's cells were dropped for beginning to crystallise. r²SCAN relaxed the cells to zero pressure, though a cube keeps a shear stress of about 1 GPa, and aged them: it put a vacancy (neutral, and +2) or a proton at each O, or a hydride beside each metal atom, relaxed, undid that and relaxed again, and kept any form that was over 0.04 eV lower with no O–O or metal–metal bond. A wider search can still find lower ones. A sputtered or ALD film isn't made so, and its structure may differ.", "known_errors": "An initial-state shift can have the wrong sign beside a defect: in our first 450 or so defects, r²SCAN's hole added 0.4 to 1.0 eV at a hydroxyl, and took 0.3 to 1.0 eV from a metal with trapped electrons, 0.2 ± 0.1 from a hydride's metal and 0.1 ± 0.2 from an O beside a vacancy. Beside a charged defect that was alone, with no free carriers, the shifts would be roughly 0.2 eV higher for each positive charge and lower for each negative one, which can be 100% of them, and that isn't added. The few drawn atoms leave the zero of the shifts with a hole unsure by about 0.04 eV, or 8% of a shift of 0.5 eV. In five defects' cells, a cutoff of 600 eV or four k-points moved r²SCAN's shifts by at most 0.01 eV, or 2% of their mean size. Between gases, such shifts were within about 5% of those of PySCF with all electrons, though each metal had only two or three gases. No larger cell was tried, and no second code has repeated a film.", "lab_check": "Against hydroxyls' measured O 1s shifts in eight crystalline hydroxides and oxyhydroxides, r²SCAN's were 14% (0.16 eV) off on average, mostly too small, which passes our bar of 25%. LAK's and HSE06's were 12% off. In amorphous InGaZnO₄, ZnGa₂O₄ and ZnAl₂O₄, seven separations of O 1s from a metal's line, less the same in that metal's own oxide, were 92% (0.23 eV) off in r²SCAN, which misses that bar, though the sources themselves scatter by 0.1 to 0.3 eV. The shifts of metal–metal bonds in GaSe and InSe had the right sign and were 33% too small, but are too few for a test. No shift at a vacancy or a hydride was checked.", "series": "XPS shifts: oxygen vacancies in amorphous In₂O₃", "cell": {"name": "cell 4, site 143", "atoms_with_no_defect": "In72 O108", "side_Å": 13.44, "film's_density_g/cm³": 6.77}, "charge": "+2", "metals_about_the_vacant_site_in_the_perfect_film": "In3", "atoms_within_4_Å_of_the_defect_or_described_below,_by_their_numbers_in_this_cell,_xyz_in_Å": "the vacant site: 0.00 0.00 0.00; O 85: -1.09 -1.38 -1.75; In 29: -0.01 -2.26 1.12; In 24: -0.73 0.53 -2.54; O 129: -0.78 -0.83 2.50; O 178: 2.01 -1.34 1.35; In 32: 2.67 0.61 0.71; In 67: -2.15 0.58 1.93; O 143: 1.50 1.50 2.15; O 161: -1.51 2.42 1.08; O 74: -2.46 1.37 -1.62; O 81: 2.41 1.81 -1.28; O 160: 1.08 -0.33 -3.13; O 156: -3.44 -0.16 0.52; O 139: -1.82 -3.05 0.31; In 31: 0.42 3.17 1.74; In 57: -3.13 -1.66 -0.94; O 83: 3.52 -0.61 -0.84; In 60: -1.72 3.17 -0.91; O 119: 1.26 -3.58 -0.07; O 122: -0.43 2.73 -2.73; In 69: 0.28 -2.31 -3.20; O 112: 0.15 3.96 -0.29", "atoms": [{"line": "O 1s of atom 85", "is": "the most changed O within 4 Å", "neighbours_(and_how_many_O_each_metal_has)": "In at 2.10 Å (5 O), In at 2.21 Å (6 O), In at 2.21 Å (6 O)", "from_the_defect_Å": 2.48, "in_the_perfect_film": "In at 2.10 Å (6 O), In at 2.19 Å (6 O), In at 2.19 Å (6 O)", "moved_from_there_Å": 0.58, "initial-state_shift_in_r²SCAN_eV": -0.3, "of_which_the_change_from_the_perfect_film_eV": 0.46, "shift_with_the_hole_eV": {"r²SCAN": -0.54, "LAK": -0.51, "HSE06": -0.57}}, {"line": "In 3d of atom 32", "is": "the most changed metal within 4 Å", "neighbours": "O at 2.05, 2.15, 2.15, 2.16 and 2.33 Å; nearest metal In at 3.16 Å", "from_the_defect_Å": 2.83, "in_the_perfect_film": "O at 2.08, 2.16, 2.17, 2.23, 2.24 and 2.57 Å; nearest metal In at 3.32 Å", "moved_from_there_Å": 0.62, "initial-state_shift_in_r²SCAN_eV": 0.46, "of_which_the_change_from_the_perfect_film_eV": 0.42, "shift_with_the_hole_eV": {"r²SCAN": 0.43, "LAK": 0.42, "HSE06": 0.45}}], "other_atoms_within_4_Å": {"columns": "the atom (and its neighbours), its distance from the defect in Å, its initial-state shift in r²SCAN, and the change in that from the perfect film, in eV", "rows": ["In 29 (5 O, was 6 O) 2.52 0.49 0.28", "In 24 (5 O, was 6 O) 2.69 0.07 0.32", "O 129 (In3, was In4) 2.74 0.16 0.23", "O 178 (In4) 2.77 0.19 0.38", "In 67 (5 O) 2.94 -0.02 -0.09", "O 143 (In3) 3.01 0.32 0.26", "O 161 (In4) 3.05 0.47 -0.01", "O 74 (In4) 3.25 -0.21 0.03", "O 81 (In4) 3.27 0.30 0.09", "O 160 (In3) 3.33 -0.32 0.22", "O 156 (In4) 3.48 0.15 0.08", "O 139 (In4) 3.56 0.45 0.14", "In 31 (5 O) 3.64 0.33 0.02", "In 57 (6 O) 3.66 -0.09 0.00", "O 83 (In4) 3.67 0.18 0.18", "In 60 (5 O) 3.71 0.05 0.00", "O 119 (In4) 3.79 -0.09 0.09", "O 122 (In4) 3.89 0.69 0.15", "In 69 (6 O) 3.96 0.07 0.08", "O 112 (In4) 3.98 0.45 0.09"]}, "initial-state_shifts_in_r²SCAN_of_the_cell's_107_O": {"mean_change_from_the_perfect_film_of_the_14_within_4_Å_eV": 0.17, "greatest_eV": {"here": 0.69, "at_the_same_sites_in_the_perfect_film": 0.6}, "number_over_+0.8_eV": {"here": 0, "at_the_same_sites_in_the_perfect_film": 0}}, "rough_addition_to_the_shifts_beside_the_defect_if_it_were_alone,_with_no_background_or_free_carriers,_as_a_point_charge_in_the_film's_calculated_static_permittivity_eV": 0.31, "mean_seconds_for_one_hole_on_16_vCPUs,_with_the_last_two_starting_from_r²SCAN's_orbitals": {"the start in PBEsol": 153, "r²SCAN": 228, "LAK": 326, "HSE06": 1470}, "run_times": ["r²SCAN ground state, with core levels and field gradients, in VASP, 2 runs (179 to 180 atoms): 641 to 721 s each on 16 vCPUs (AMD EPYC).", "single points with a core hole in r²SCAN, then LAK, then HSE06, in VASP, 2 runs (179 atoms): 2,043 to 2,314 s each on 16 vCPUs (AMD EPYC, Intel Xeon).", "LAK ground state, with core levels and field gradients, in VASP (179 atoms): 663 s on 16 vCPUs (Intel Xeon).", "HSE06 ground state, with core levels and field gradients, in VASP (179 atoms): 3,178 s on 16 vCPUs (AMD EPYC)."]}